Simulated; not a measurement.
{"formula": "Rb2BaBi2O7", "space_group": "I4/mmm", "property": "plasma frequency and Fermi velocity", "method": {"name": "r²SCAN", "program": "The DFT code and BoltzTraP2 26.3.1", "known_error": "In our tests on 28 metals, its plasma frequencies missed the measured ones by 13% in the median and were mostly too high, most of all in the magnets Fe and FeSn, at 1.7 and 2.6 times the measured."}, "notes": ["BoltzTraP2 interpolated the bands from 244 irreducible k-points. The sums over the Fermi surface are at 300 K, without spin–orbit coupling. The plasma frequency is Drude's, unscreened. All electrons are taken to have one mean free path λ, which isn't calculated. Correlations that make electrons heavier are left out."], "caution": "Some of these results are doubtful; see the notes after them.", "values": {"plasma_frequency_eV": 0.81, "rms_fermi_velocity_1e5_m_per_s": 1.43, "resistivity_times_mean_free_path_1e-16_ohm_m2": 173, "lowest_plasma_frequency_eV": 0.15, "highest_plasma_frequency_eV": 0.99, "resistivity_times_mean_free_path_along_best_axis_1e-16_ohm_m2": 120, "resistivity_times_mean_free_path_along_worst_axis_1e-16_ohm_m2": null}, "structure": {"cell": {"a": 4.247, "c": 22.662}, "sites": [["Rb", "4e", 0, 0, 0.1918], ["Ba", "2a", 0, 0, 0], ["Bi", "4e", 0, 0, 0.4042], ["O", "2b", 0, 0, 0.5], ["O", "4e", 0, 0, 0.3159], ["O", "8g", 0, 0.5, 0.0845]], "relaxed_in": "r²SCAN", "starting_structure": "a calculated one from the Alexandria database"}, "ground_state": {"method": "r²SCAN", "program": "dft", "energy_above_hull_meV_per_atom": 1, "magnetic_order": "none"}, "notes_on_the_results": {"notes": ["The plasma frequency is 0.99 eV in the ab plane and 0.15 along c, with a root mean square of 0.81. On their own k-mesh, these sums have 0.21 states per eV and atom at the Fermi level.", "The resistivity times λ is 120 × 10⁻¹⁶ Ω m² in the ab plane and 1500 along c, with a harmonic mean of 173. A product of over 999 isn't given as a value, since it is only rough, and the k-mesh's noise can make it far too low.", "A plasma frequency under 0.2 eV may be mostly the k-mesh's noise.", "In this method it has few carriers, whose number rests on a slight overlap of the bands, so these figures are only rough.", "The remaining notes are on the crystal's structure and ground state.", "The ground state's bands, in r²SCAN, touch or overlap only slightly, and that functional can close a real gap."]}, "run_times": {"this_property": ["r²SCAN single point with band energies (12 atoms, 243 k-points, bands at 51 k-points): 18 s on 4 vCPUs (Intel Xeon).", "r²SCAN single point with band energies, 4 runs (12 atoms, 243 k-points): from 4 s (bands at 106 k-points) to 8 s (bands at 320 k-points) on 16 vCPUs, summing to 25 s.", "BoltzTraP2, band interpolation and Boltzmann transport, 3 runs (12 atoms, 7 bands): from 4 s (51 irreducible k-points) to 5 s (106 irreducible k-points) on 4 vCPUs (Intel Xeon), summing to 13 s.", "Together these used 8.7 vCPU-minutes."]}}